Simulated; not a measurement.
{"step": "AlH3F* → AlH2F* + H*", "face": "W(110)", "about": "Part of a network of reactions for the thermal atomic layer deposition of W on itself. The slab was cut from the crystal at rev-vdW-DF2's lattice (a = 3.172 Å), and is 6.7 Å thick, with its lowest 50% of atoms held. In rev-vdW-DF2's tests of this slab with Cl, CO and an adatom, a finer k-mesh than the energies' moved an energy of adsorption by up to 0.04 eV (2.1%), a wider cell (where the site was the same) by 0.010 eV (0.5%), and more held layers by 0.02 eV (0.8%), where the percentages are of those energies' mean size.", "method": "Plane-wave PAW DFT in our DFT code. rev-vdW-DF2 made the structures and vibrations, from starts that learned potentials proposed, and r²SCAN+rVV10, optB88-vdW and RPBE are single points on those structures. optB88-vdW is close kin to rev-vdW-DF2, so their agreement shows little, and RPBE has no dispersion, so it binds large fragments too weakly. A star marks what is adsorbed. Each fragment is alone in its cell on a clean face, where a film that grows is crowded and rough. Energies are electronic, with no zero-point energy unless they say so. The slab is W64, with its lowest 32 atoms held, in a cell of 1.14 nm² by 22.5 Å, with a dipole correction. Its k-mesh is 3×3 for structures and 3×3 for energies, which are extrapolated from a Gaussian smearing of 0.2 eV. Each energy had a search for lower electronic states. rev-vdW-DF2's also tested for a magnet, and the other methods have spin only where it found one. Wavenumbers are with the slab held still, so by the reduced mass the stretch of a bond to one of its atoms is too low, by up to about half where that atom is much the lighter. Reactants and products are each at their lowest found, and apart, from runs that aren't among those timed here. Atoms count as bonded within 1.22 times the sum of their covalent radii plus 0.1 Å, and hollows of different stacking aren't told apart.", "search": "The learned potential PET-MAD began 18 scans and 40 guesses with the bonds half made, and refined the lowest, which it also tried at 24 other places. Another learned potential climbed from 32 copies of the lowest tops. DFT tried 1 of the lowest paths, and a lower one may exist. Moves between sites and conformers are taken to be faster than the step. One calculator jumped between all these structures, which is the likely cause of any warning on its trajectory's energy.", "known_errors": ["Against 15 barriers of small molecules on Ru, Rh, Ir and NiAl, derived from measurements (three are those of functionals that match molecular beams, one of them RPBE), the mean absolute error was 0.41 eV (46% of the mean size) in rev-vdW-DF2, 0.50 (55%) in r²SCAN+rVV10, 0.35 (39%) in optB88-vdW and 0.16 (18%) in RPBE. On average rev-vdW-DF2 put the 7 from the gas 0.56 eV (77%) too low, the 5 splittings on the surface 0.29 eV (31%) too low and the 3 recombinations 0.28 eV (22%) too high. In rev-vdW-DF2, 29 differences between them of over 0.2 eV (0.87 on average) were 58% off, and 86% had the right sign. So rev-vdW-DF2 missed our pass mark (0.2 eV and 25%, with differences under 50% off and 85% right in sign). RPBE met it. Trends between faces are barely tested. No measured case had a halogen, a precursor or a large ligand, or was on Mo or a silicide.", "In all 26 whole reactions that were checked against tabulated enthalpies (of metal halides, carbonyls and RuO₄), all four methods put the way from the gaseous precursor to the film too far uphill, by a mean 1.6 to 1.9 eV a molecule (47% to 57% of the mean size). Their spread doesn't show this error, and how it's shared among the steps is unknown.", "A random 162 steps were searched again on PET-MAD alone, about three times as hard and from another seed. In rev-vdW-DF2 its top was over 0.1 eV lower (about 14% of a typical barrier) in 24, and that much higher in 11. Only 10 of the lower ones were converged saddles that lead to the products, and those were at most 0.5 eV lower.", "As a test of the program alone, VASP made r²SCAN+rVV10 single points on the same structures for 1099 steps of smaller fragments without spin. Its barriers differed from our DFT code's by a mean 0.004 eV (0.6% of their mean size), and by at most 0.03."], "outcome": "The top is a saddle that was converged on DFT's forces, with a negative curvature along its mode. DFT relaxations from its two sides gave the structures before and after it. Those could stop at 0.05 eV/Å, so either may be a shelf and no true minimum.", "top_above_the_reactants_eV": {"rev-vdW-DF2": 0.05, "r²SCAN+rVV10": 0.04, "optB88-vdW": 0.07, "RPBE": 0.05, "range": "0.03 eV, of values near zero (0.03 eV without RPBE)"}, "reaction_energy_eV": {"rev-vdW-DF2": -0.21, "r²SCAN+rVV10": -0.28, "optB88-vdW": -0.16, "RPBE": -0.23, "range": "0.12 eV, 55% of their mean size (0.12 eV without RPBE)", "signs": "agree"}, "rates": {"about": "By transition-state theory, at kT/h over the highest in free energy of the top and the two sides, with no tunnelling, diffusion or count of equivalent paths. Where two fragments meet, a constant is per site, and is to be multiplied by both coverages. The adsorbate's atoms vibrate harmonically on a rigid slab, with imaginary modes and those under 50 cm⁻¹ raised to that, which understates the entropy of what is loosely bound.", "°C": [200, 300, 400], "forward": {"rev-vdW-DF2_zero_point_change_to_the_top_eV": -0.05, "rev-vdW-DF2_prefactor_over_the_top_at_300_°C_per_s": "6.1e+12", "log10_rate_constant_per_s": {"rev-vdW-DF2": [12.7, 12.8, 12.8], "r²SCAN+rVV10": [12.9, 12.9, 12.9], "optB88-vdW": [12.5, 12.6, 12.7], "RPBE": [12.7, 12.8, 12.8], "range": [0.4, 0.3, 0.2], "range_without_RPBE": [0.4, 0.3, 0.2]}}, "backward": {"rev-vdW-DF2_zero_point_change_to_the_top_eV": -0.02, "rev-vdW-DF2_prefactor_over_the_top_at_300_°C_per_s": "4.4e+12", "log10_rate_constant_per_s": {"rev-vdW-DF2": [10.1, 10.6, 10.9], "r²SCAN+rVV10": [9.5, 10.1, 10.5], "optB88-vdW": [10.4, 10.8, 11.1], "RPBE": [9.9, 10.4, 10.8], "range": [0.9, 0.7, 0.6], "range_without_RPBE": [0.9, 0.7, 0.6]}}}, "in_rev-vdW-DF2": {"apart": {"AlH3F*": "Al to 3 W; H to 1 W (×3)", "AlH2F*": "Al to 3 W; H to 1 W (×2)", "H*": "H to 3 W"}, "along_the_path": {"before": {"eV_against_the_top_on_the_structures_mesh": -0.05, "parting_Al1–H5_Å": 1.81, "bonded": "Al to 3 W; H to 1 W (×3)"}, "top": {"eV_against_the_top_on_the_structures_mesh": 0.0, "parting_Al1–H5_Å": 1.94, "bonded": "Al to 3 W; H to 1 W (×3)"}, "after": {"eV_against_the_top_on_the_structures_mesh": -0.15, "parting_Al1–H5_Å": 2.93, "bonded": "Al to 3 W; H to 1 W (×2); H to 3 W"}}, "at_the_top": {"bonds_to_the_slab_Å": {"Al1–W(s)": [2.66, 2.7, 2.73], "H3–W(s)": [1.81], "H4–W(s)": [1.83], "H5–W(s)": [1.83]}, "own_bonds_Å": {"Al1–F2": 1.66, "Al1–H3": 1.88, "Al1–H4": 1.8, "Al1–H5": 1.94}, "bader_charge_e": -0.42, "bader_charges_e": {"Al1": 2.15, "F2": -0.86, "H3": -0.55, "H4": -0.6, "H5": -0.55}, "work_function_eV": {"clean": 5.02, "with_it": 5.49}, "d_band_centre_of_the_bonded_atoms_when_clean_eV": 0.0, "largest_move_of_a_slab_atom_Å": 0.1, "wavenumbers_cm-1": "295i 87 97 207 219 247 349 465 700 796 823 1089 1543 1564 1598", "structure_Å": "Al1 0.00 0.00 2.15; F2 0.01 -0.18 3.80; H3 -1.44 1.18 1.89; H4 1.55 0.87 1.87; H5 0.41 -1.83 1.66; W(s) 1.44 0.99 0.05; W(s) -0.42 -1.63 0.04; W(s) -1.37 0.98 0.09"}}, "run_times": ["a search for a fragment's poses with the learned potential PET-MAD (69 atoms): 139 s on 16 vCPUs (AMD EPYC).", "a search for a step's saddles with the learned potential PET-MAD (69 atoms): 496 s on 16 vCPUs (AMD EPYC).", "rev-vdW-DF2 search for a saddle and its ends in our DFT code, with the learned potential PET-MAD choosing the steps (69 atoms): 738 s on 16 vCPUs (AMD EPYC).", "rev-vdW-DF2 relaxation of a slab in our DFT code (64 atoms): 78 s on 16 vCPUs (Intel Xeon).", "rev-vdW-DF2 single point on a slab in our DFT code, with a search for lower electronic states, 3 runs (64 to 69 atoms): 35 to 575 s each on 16 vCPUs (AMD EPYC, Intel Xeon).", "r²SCAN+rVV10 single point on a slab in our DFT code, with a search for lower electronic states, 2 runs (64 to 69 atoms): 178 to 196 s each on 16 vCPUs (AMD EPYC, Intel Xeon).", "optB88-vdW single point on a slab in our DFT code, with a search for lower electronic states, 2 runs (64 to 69 atoms): 67 to 75 s each on 16 vCPUs (AMD EPYC).", "RPBE single point on a slab in our DFT code, with a search for lower electronic states, 2 runs (64 to 69 atoms): 36 to 44 s each on 16 vCPUs (AMD EPYC).", "searches for saddles and their ends with a learned potential, and not DFT (69 atoms): 19 s on one shared H100.", "rev-vdW-DF2 force constants of an adsorbate by finite differences in our DFT code (69 atoms): 723 s on 16 vCPUs (AMD EPYC)."]}